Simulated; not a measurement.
{"formula": "Cs2RbPu3F12", "space_group": "R-3m", "property": "electric field gradients and quadrupole couplings", "method": {"name": "r²SCAN+U (U = 1 eV on Pu)", "program": "dft", "known_error": "In our tests on 74 crystals, none a known magnet or with a U, 83 quadrupole couplings lay typically 10% from the measured ones, but small ones can be far off, and in four salts with nearly degenerate d orbitals Fe's Mössbauer splittings were mostly 1.6 to 3 times too large."}, "notes": ["The gradients are for atoms at rest. Vzz is the tensor's principal value of largest size. A coupling is the size of eQVzz/h, for the isotope's tabulated quadrupole moment Q (Stone, IAEA, INDC(NDS)-0833, 2021). A site's number counts its element's sites in the structure's order.", "Spin–orbit coupling is left out, which can move the gradients at and beside Pu. In our tests it moved some heavy elements' by next to nothing, and Bi's in Bi₂Se₃ by over half.", "The gradients are those of the magnetic state, whose order, uneven filling of the orbitals or slight distortion can give a site a gradient or an asymmetry that the structure's symmetry forbids. Where it makes a site's atoms differ, the largest is given. An NQR line leaves out the hyperfine field of that order, which would split it.", "The remaining notes are on the crystal's structure and ground state.", "With spin–orbit coupling a gap in r²SCAN+U is usually too narrow, so it needn't be nearer the real one than the gap without.", "r²SCAN+U can choose the wrong magnetic order, or give one to a crystal that really has none."], "caution": "Some of these results are doubtful; see the notes after them.", "structure": {"cell": {"a": 8.783, "c": 19.524}, "sites": [["Cs", "6c", 0, 0, 0.3738], ["Rb", "3a", 0, 0, 0], ["Pu", "9d", 0.5, 0, 0.5], ["F", "18h", 0.1218, 0.8782, 0.1416], ["F", "18h", 0.144, 0.856, 0.7212]], "relaxed_in": "r²SCAN+U (U = 1 eV on Pu)", "starting_structure": "a calculated one from the Alexandria database"}, "values": {"sites": {"Cs": {"Vzz_1e21_V_per_m2": 0.11, "asymmetry": 0.0, "isotope": "133Cs", "quadrupole_coupling_size_MHz": 0.0092, "highest_NQR_line_MHz": 0.002}, "Rb": {"Vzz_1e21_V_per_m2": 4.95, "asymmetry": 0.0, "Vzz_axis": "along c", "isotope": "87Rb", "quadrupole_coupling_size_MHz": 16.0, "highest_NQR_line_MHz": 7.98}, "Pu": {"Vzz_1e21_V_per_m2": null}, "F1": {"Vzz_1e21_V_per_m2": 2.16, "asymmetry": 0.8}, "F2": {"Vzz_1e21_V_per_m2": 1.45, "asymmetry": 0.44}}}, "ground_state": {"method": "r²SCAN+U", "program": "dft", "energy_above_hull_meV_per_atom": 134, "magnetic_order": "ferromagnetic", "kind_of_order_is_decided_in_this_method": false}, "notes_on_the_results": {"notes": ["In 10²¹ V/m², Vzz comes out as −35.6 (asymmetry 0.30) at Pu. That isn't given as a value, since the f shell may be partly filled, and this calculation can't be relied on for which of its orbitals are filled.", "Where the asymmetry is near 1, Vzz's sign and axis say little.", "The remaining notes are on the crystal's structure and ground state.", "The ground state's moments on plutonium are the spins alone, without the orbital moments that spin–orbit coupling brings. The real moments on plutonium, and their order, may be quite different, or they may vanish.", "The magnetic order is undecided, since the lowest states are too close to rank with confidence.", "An order of the f orbitals shifts atoms by up to 0.02 Å, which is averaged out in the structure that is given.", "The electrons with a U may settle in several states, and this is the lowest that a search found in this cell."]}, "run_times": {"this_property": ["r²SCAN+U single point with electric field gradients (18 atoms, 256 k-points, spin-polarised): 1.7 min on 16 vCPUs (Intel Xeon)."]}}